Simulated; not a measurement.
{"formula": "CaPtGeO6", "space_group": "P-31c", "property": "electronic permittivity and Born charges", "method": {"name": "HSE06 perturbation theory, with the ions held, on the structure from r²SCAN, in its magnetic order", "program": "dft", "known_error": "In our tests of HSE06 on 15 magnetic insulators, beside four in which it gave no value or didn't finish, the electronic permittivity was typically 6% from the measured one, and no crystal's mean error was much over 10%, except in two compounds of Eu, whose values were 20 and 51% too high, but no tested crystal had a moment on a 4d or 5d metal."}, "notes": ["The indices and the reflectance, at normal incidence, hold well below the gap and above the vibrations, and the polarisability is by Clausius and Mossotti's relation. A single permittivity is a mean over directions, and the single index and the reflectance follow from the mean electronic permittivity. The principal indices are listed lowest first, and the birefringence is their spread.", "Tensors have x along a and y in the plane of a and b, and a Born tensor is that of the atom at its site's listed position, with a row for each direction of the field.", "The structure's stability wasn't tested in HSE06.", "The remaining notes are on the crystal's structure and ground state.", "With spin–orbit coupling a gap in r²SCAN is usually too narrow, so it needn't be nearer the real one than the gap without.", "The magnetic orders were compared without spin–orbit coupling, which is strong on Pt, and can change which is lowest.", "r²SCAN can choose the wrong magnetic order, or give one to a crystal that really has none."], "caution": "Some of these results are doubtful; see the notes after them.", "structure": {"cell": {"a": 5.067, "c": 10.054}, "sites": [["Ca", "2b", 0, 0, 0], ["Pt", "2c", "1/3", "2/3", 0.25], ["Ge", "2d", "2/3", "1/3", 0.25], ["O", "12i", 0.0089, 0.3682, 0.6469]], "relaxed_in": "r²SCAN", "starting_structure": "a calculated one from the Alexandria database"}, "values": {"electronic_permittivity": 47.8, "refractive_index": 6.91, "principal_refractive_indices": [2.157, 8.325, 8.325], "birefringence": 6.167, "reflectance_below_the_gap": 0.558, "electronic_polarisability_Å3_per_formula_unit": 25.1, "electronic_permittivity_tensor": [[69.3, 0, 0], [0, 69.3, 0], [0, 0, 4.65]], "born_charges_e": [{"site": "Ca", "mean": 1.38, "tensor": [[-0.15, -5.32, 0], [5.32, -0.15, 0], [0, 0, 4.43]]}, {"site": "Pt", "mean": -22.79, "tensor": [[-35.0, 0, 0], [0, -35.0, 0], [0, 0, 1.64]]}, {"site": "Ge", "mean": -6.22, "tensor": [[-8.91, 0, 0], [0, -8.91, 0], [0, 0, -0.83]]}, {"site": "O", "mean": 4.6, "tensor": [[12.51, 0.41, 1.57], [-9.92, 2.17, -0.75], [0.43, -0.03, -0.87]]}]}, "ground_state": {"method": "r²SCAN", "program": "dft", "energy_above_hull_meV_per_atom": 99, "magnetic_order": "antiferromagnetic"}, "notes_on_the_results": {"notes": ["For one entry of the Born tensor of the site Pt, PBEsol+U, on its own structure, gives −1.25 e and HSE06 gives −35.00 e. So large a difference is rare in our runs, and either calculation's Born charges may be far off, as may any figure that rests on them.", "Where the gap without exact exchange is narrow or closed, as it is here, HSE06's electronic permittivity can be far off.", "Spin–orbit coupling closes the gap in r²SCAN, so these values, which leave it out, may be far off.", "In HSE06, a Born charge on O is over +5 e in one direction, as in very few of our runs. So the electrons may be near an instability, and these values far off.", "The remaining notes are on the crystal's structure and ground state.", "Without a U, the gap in r²SCAN of a compound with moments on an open d shell can be several times too narrow.", "By the formula's charges, its Pt has four 5d electrons, and in an octahedron spin–orbit coupling usually leaves such an ion with no moment (J = 0). So the real crystal may well have no moments on Pt, and no order of them. In our tests K₂OsBr₆ and Ba₂YIrO₆ kept their moments even with the coupling, though both are really non-magnetic (Warzanowski et al., doi:10.1103/PhysRevB.108.125120, 2023; and Hammerath et al., arXiv:1707.06027, 2017)."]}, "run_times": {"this_property": ["HSE06 single point (18 atoms, 48 k-points, spin-polarised): 31 s on 16 vCPUs (AMD EPYC).", "HSE06 DFPT permittivity and Born charges with their ground state (18 atoms, 48 k-points, further k-points of its own for the field's response, spin-polarised): 14 min on 32 vCPUs (Intel Xeon).", "Together these used 7.6 vCPU-hours."]}}